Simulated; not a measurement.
{"formula": "HgIn4I2Br2", "space_group": "C2/m", "property": "relaxed structure and formation energy", "method": {"name": "r²SCAN+rVV10", "program": "our DFT code"}, "notes": ["A learned potential took the relaxation's first steps, and DFT finished it. No distortion of lower symmetry was looked for, except any that an order of spins or orbitals brings, so the crystal may be unstable against one.", "The hull is built from a list of measured and predicted phases of these elements, in the same method. Most of those were relaxed by a learned potential and then loosely by DFT, which in a few left the potential's cell as it was.", "A label such as In1 counts that element's sites, in the structure's order.", "Our list of phases has no other structure of this formula, so none was compared.", "With spin–orbit coupling a gap in r²SCAN+rVV10 is usually too narrow, so it needn't be nearer the real one than the gap without."], "caution": "Some of these results are doubtful; see the notes after them.", "structure": {"cell": {"a": 20.469, "b": 4.67, "c": 6.525, "beta": 103.59}, "sites": [["Hg", "2a", 0, 0, 0], ["In", "4i", 0.2592, 0, 0.3122], ["In", "4i", 0.4596, 0, 0.252], ["I", "4i", 0.1101, 0, 0.5337], ["Br", "4i", 0.3271, 0, 0.9415]], "relaxed_in": "r²SCAN+rVV10", "before_relaxation": {"source": "a calculated one from the Alexandria database", "space_group": "C2/m", "cell": {"a": 21.13, "b": 4.756, "c": 6.847, "beta": 104.32}, "sites": [["Hg", "2a", 0, 0, 0], ["In", "4i", 0.2584, 0, 0.3039], ["In", "4i", 0.4542, 0, 0.2555], ["I", "4i", 0.1106, 0, 0.5312], ["Br", "4i", 0.3246, 0, 0.9463]]}}, "values": {"formation_energy_eV_per_atom": -0.528, "energy_above_hull_meV_per_atom": 34, "cohesive_energy_eV_per_atom": 2.44, "band_gap_eV": 0.11, "gap_is_direct": false, "least_direct_gap_eV": 0.86, "density_g_per_cm3": 5.88, "volume_Å3_per_atom": 33.68, "magnetic_order": "none", "formation_energy_with_spin_orbit_eV_per_atom": -0.514, "band_gap_with_spin_orbit_eV": 0.0, "states_at_fermi_level_with_spin_orbit_per_eV_per_atom": 0.017, "dimensions_of_bonding": 3, "is_polar": false, "nearest_neighbours_Å": {"In–Br": 2.98, "Hg–In": 3.08, "In–I": 3.22}, "neighbours": {"Hg": "4 In at 3.08 Å [square, angles 81 to 99°]", "In1": "3 Br (1 at 3.06 and 2 at 3.15 Å), 2 In at 3.47 Å and 3 I (2 at 3.52 and 1 at 3.67 Å)", "In2": "1 Br at 2.98 Å, 2 Hg at 3.08 Å, 2 I at 3.22 Å and 1 In at 3.27 Å", "I": "5 In (2 at 3.22, 2 at 3.52 and 1 at 3.67 Å)", "Br": "4 In (1 at 2.98, 1 at 3.06 and 2 at 3.15 Å)"}, "lowest_mixture_of_other_formulas": [{"formula": "InBr", "space_group": "Cmcm", "share_of_atoms": 0.444, "formation_energy_eV_per_atom": -0.741, "structure_is_from": "the Materials Project"}, {"formula": "InI", "space_group": "Cmcm", "share_of_atoms": 0.444, "formation_energy_eV_per_atom": -0.522, "structure_is_from": "the Materials Project"}, {"formula": "Hg", "share_of_atoms": 0.111}], "energy_above_that_mixture_meV_per_atom": 34}, "notes_on_the_results": {"notes": ["The values with spin–orbit coupling rest on a further run, with no atom moved. All the others leave it out. In our tests on six compounds, our DFT code and VASP differed by 0.01 eV per atom on average in the coupling's effect on the formation energy. The states at the Fermi level that it has with the coupling are averaged over about 0.1 eV, and the mesh of k-points doesn't resolve so few.", "With a gap as narrow as this crystal's, r²SCAN+rVV10 can put the wrong valley lowest, as it does in Ge.", "Through its 3 I and 3 Br, In1 shares a face with 1 In, edges with 6 In, and corners with 6 In (In–Br/I–In 132 to 138°). Through its 2 I and 1 Br, In2 shares a face with 1 In, and corners with 8 In (In–I/Br–In 93 to 138°). That count leaves out Hg.", "The formation energy is relative to solid Hg, fcc In, solid I₂ and solid Br₂.", "No moments survive from a start with parallel spins.", "The band gap is indirect, from the zone-boundary point k = (0, 0, 0.5) to a point near k = (0.28, 0.4, 0.06). The least direct gap lies at the zone-boundary point k = (1, 0, −0.5). Here k is in the reciprocal axes of the conventional cell.", "With spin–orbit coupling any gap is at most 0.05 eV.", "In r²SCAN+rVV10, a gap as narrow as this crystal's is often half the real one, or less."], "on_the_method": {"known_error": "On compounds with a large volume per atom in our tests, it missed measured formation enthalpies by 0.06 eV per atom and volumes by 1.7% on average. Its competing phases and elements may have used any of our builds. Put on one zero, their energies agreed within 0.13 meV per atom in nine of ten, but about one magnetic run in fifty ended in another state."}}, "run_times": {"relaxation_and_ground_state": ["The learned potential PET-MAD, first guess at the structure, which DFT may not use (9 atoms): 13 s on 4 vCPUs (Intel Xeon).", "Our DFT code, r²SCAN+rVV10 single point, 4 runs (9 atoms, 36 k-points): from 10 s (light settings) to 21 s (spin-polarised) on 4 vCPUs (Intel Xeon), summing to 59 s.", "Our DFT code, r²SCAN+rVV10 single point (9 atoms, 160 k-points): 11 s on 16 vCPUs (Intel Xeon).", "Our DFT code, r²SCAN+rVV10 relaxation, 2 runs (9 atoms): 9 s (128 k-points, 2 steps) and 39 s (80 k-points, 11 steps) on 16 vCPUs (Intel Xeon).", "Our DFT code, r²SCAN+rVV10 single point with band energies, 2 runs (9 atoms, 80 k-points): 15 s (bands at 148 k-points) and 16 s (bands at 41 k-points) on 16 vCPUs (Intel Xeon).", "Our DFT code, r²SCAN+rVV10 single point with band energies, 2 runs (9 atoms, 80 k-points): 22 s (bands at 15 k-points) and 26 s (bands at 25 k-points) on 4 vCPUs (Intel Xeon).", "Our DFT code, r²SCAN+rVV10+SOC single point with band energies (9 atoms, 36 k-points, bands at 13 k-points): 11 s on 16 vCPUs (Intel Xeon).", "Our DFT code, r²SCAN+rVV10+SOC single point with density of states (9 atoms, 72 k-points, 576-point k-mesh for the density of states): 4.8 min on 16 vCPUs (Intel Xeon).", "Together these used 1.9 vCPU-hours."]}}